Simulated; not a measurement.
{"formula": "CF4", "space_group": "C2/c", "property": "band gap under pressure", "method": {"name": "r²SCAN+rVV10, from cells of slightly less and more volume with the shape and atoms relaxed, at 0 K", "program": "dft", "known_error": "In our tests of r²SCAN on nine mostly stiff crystals without moments, the gap's dE/d ln V was on average 1.0 eV from the measured one and its dE/dP 7 meV per GPa, though a soft crystal's error per GPa can be many times that."}, "notes": ["Its molecules, chains or layers are only weakly bound to one another, so the modulus, and any slope per GPa, is rough.", "The remaining notes are on the crystal's structure and ground state.", "In a crystal of molecules, the gap in r²SCAN+rVV10 was typically 35 to 45% narrower than by G₀W₀ in our tests."], "structure": {"cell": {"a": 8.211, "b": 4.12, "c": 8.208, "beta": 121.02}, "sites": [["C", "4e", 0, 0.06, 0.25], ["F", "8f", 0.0376, 0.2458, 0.3971], ["F", "8f", 0.149, 0.1254, 0.7948]], "relaxed_in": "r²SCAN+rVV10", "starting_structure": "a calculated one from the Materials Project"}, "values": {"gap_slope_with_pressure_meV_per_GPa": 253, "gap_slope_with_log_volume_eV": -2.51, "least_direct_gap_slope_with_log_volume_eV": -2.63, "hydrostatic_bulk_modulus_GPa": 9.9}, "ground_state": {"method": "r²SCAN+rVV10", "program": "dft", "energy_above_hull_meV_per_atom": 0, "band_gap_eV": 10.5, "magnetic_order": "none"}, "notes_on_the_results": {"notes": ["With 2% less and more volume (steps of 0.02 in ln V), and the shape and atoms relaxed, the pressure changes by +0.21 and −0.18 GPa, which is a bulk modulus of 9.9 GPa. Each 1% of volume changes a by 0.26%, b by 0.39% and c by 0.26%, and the angles too.", "The r²SCAN+rVV10 gap changes by +51 meV when squeezed and by −49 meV when stretched, so dE/d ln V is −2.51 eV and dE/dP is 252.8 meV per GPa.", "The least direct gap changes by +54 meV when squeezed and by −51 meV when stretched, so its dE/d ln V is −2.63 eV and its dE/dP is 264.2 meV per GPa."]}, "run_times": {"this_property": ["r²SCAN+rVV10 relaxation in a fixed cell, 7 runs (10 atoms, 324 k-points): from 3 s (1 step) to 11 s (4 steps) on 16 vCPUs, summing to 53 s.", "r²SCAN+rVV10 single point with band energies, 3 runs (10 atoms, 81 k-points): from 6 s (bands at 79 k-points) to 6 s (bands at 69 k-points) on 4 vCPUs (Intel Xeon), summing to 18 s.", "Together these used 15 vCPU-minutes."]}}